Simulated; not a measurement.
{"formula": "MgZrPtCu", "space_group": "F-43m", "property": "relaxed structure and formation energy", "method": {"name": "r²SCAN", "program": "dft", "known_error": "On alloys and other crystals with few anions or none in our tests, it missed measured formation enthalpies by 0.05 eV per atom and volumes by 1.5% on average. Its competing phases and elements may have used any of our builds. Put on one zero, their energies agreed within 0.13 meV per atom in nine of ten, but about one magnetic run in fifty ended in another state."}, "notes": ["A learned potential took the relaxation's first steps, and DFT finished it. No distortion of lower symmetry was looked for, except any that an order of spins or orbitals brings, so the crystal may be unstable against one.", "The values with spin–orbit coupling rest on a further run, with no atom moved. All the others leave it out.", "The hull is built from a list of measured and predicted phases of these elements, in the same method. Most of those were relaxed by a learned potential and then loosely by DFT, which in a few left the potential's cell as it was.", "In our tests the cohesive energies of 22 transition metals missed by 0.4 eV per atom on average, and a compound carries its elements' errors in proportion.", "The states at the Fermi level are averaged over about 0.1 eV.", "The formation energy is relative to hcp Mg, ω-Zr (lower in r²SCAN than its usual form), fcc Pt and fcc Cu.", "Our list of phases has no other structure of this formula, so none was compared."], "structure": {"cell": {"a": 6.442}, "sites": [["Mg", "4a", 0, 0, 0], ["Zr", "4b", 0.5, 0.5, 0.5], ["Pt", "4c", 0.25, 0.25, 0.25], ["Cu", "4d", 0.75, 0.75, 0.75]], "relaxed_in": "r²SCAN", "before_relaxation": {"source": "a calculated one from the Alexandria database", "space_group": "F-43m", "cell": {"a": 6.493}, "sites": [["Mg", "4a", 0, 0, 0], ["Zr", "4b", 0.5, 0.5, 0.5], ["Pt", "4c", 0.25, 0.25, 0.25], ["Cu", "4d", 0.75, 0.75, 0.75]]}}, "values": {"formation_energy_eV_per_atom": -0.645, "energy_above_hull_meV_per_atom": 27, "cohesive_energy_eV_per_atom": 4.89, "band_gap_eV": 0.0, "states_at_fermi_level_per_eV_per_atom": 0.61, "unenhanced_sommerfeld_coefficient_mJ_per_K2_per_mol_of_atoms": 1.45, "density_g_per_cm3": 9.3, "volume_Å3_per_atom": 16.71, "magnetic_order": "none", "formation_energy_with_spin_orbit_eV_per_atom": -0.637, "band_gap_with_spin_orbit_eV": 0.0, "states_at_fermi_level_with_spin_orbit_per_eV_per_atom": 0.61, "dimensions_of_bonding": 3, "is_polar": false, "nearest_neighbours_Å": {"Mg–Cu": 2.79, "Mg–Pt": 2.79, "Zr–Pt": 2.79}, "neighbours": {"Mg": "4 Pt at 2.79 Å, 4 Cu at 2.79 Å and 6 Zr at 3.22 Å", "Zr": "4 Pt at 2.79 Å, 4 Cu at 2.79 Å and 6 Mg at 3.22 Å", "Pt": "4 Zr at 2.79 Å, 4 Mg at 2.79 Å and 6 Cu at 3.22 Å", "Cu": "4 Mg at 2.79 Å, 4 Zr at 2.79 Å and 6 Pt at 3.22 Å"}, "lowest_mixture_of_other_formulas": [{"formula": "MgCu2", "space_group": "Fd-3m", "share_of_atoms": 0.375, "formation_energy_eV_per_atom": -0.126, "structure_is_from": "the Materials Project"}, {"formula": "MgZrPt", "space_group": "Pnma", "share_of_atoms": 0.375, "formation_energy_eV_per_atom": -0.863, "structure_is_by_analogy": true}, {"formula": "ZrPt", "space_group": "Cmcm", "share_of_atoms": 0.25, "formation_energy_eV_per_atom": -1.207, "structure_is_from": "the Materials Project"}], "energy_above_that_mixture_meV_per_atom": 27}, "notes_on_the_results": {"notes": ["No lower state came from starting with parallel or opposed spins."]}, "run_times": {"relaxation_and_ground_state": ["The learned potential PET-MAD, first guess at the structure, which DFT may not use (4 atoms): 11 s on 4 vCPUs (AMD EPYC).", "r²SCAN single point, 7 runs: from 4 s (4 atoms, 8×8×8 k-mesh, light settings) to 18 s (8 atoms, 256 k-points, spin-polarised, light settings) on 4 vCPUs (AMD EPYC), summing to 64 s.", "r²SCAN relaxation, 2 runs (4 atoms, 4 steps): 9 s (8×8×8 k-mesh) and 18 s (15×15×15 k-mesh) on 4 vCPUs (AMD EPYC).", "r²SCAN single point with band energies (4 atoms, 9×9×9 k-mesh, bands at 132 k-points): 10 s on 4 vCPUs (AMD EPYC).", "r²SCAN single point with density of states (4 atoms, 13×13×13 k-mesh): 12 s on 4 vCPUs (AMD EPYC).", "r²SCAN+SOC single point with density of states (4 atoms, 13×13×13 k-mesh): 12 s on 16 vCPUs (AMD EPYC).", "Together these used 11 vCPU-minutes."]}}